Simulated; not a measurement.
{"formula": "YBiCl6", "space_group": "C2", "property": "effective masses", "method": {"name": "r²SCAN+rVV10 without spin–orbit coupling or phonons, as the bare bands' conductivity masses, averaged over each edge's carriers at 300 K", "program": "The DFT code and BoltzTraP2 26.3.1"}, "notes": ["The layers lie in the ab plane.", "A carrier's mass is the harmonic mean over directions.", "The distance to the next band is the least at one k-point, among the states within 0.1 eV of the edge.", "Spin–orbit coupling on its heavy atoms can change the masses markedly.", "Coordinates of k are in the reciprocal axes of the conventional cell.", "The remaining notes are on the crystal's structure and ground state.", "Without spin–orbit coupling, the gap in r²SCAN+rVV10 of a compound of Pb, Bi or Po can be far wider than the real one, as it is in PbTe and Bi₂Te₃.", "With spin–orbit coupling a gap in r²SCAN+rVV10 is usually too narrow, so it needn't be nearer the real one than the gap without."], "caution": "Some of these results are doubtful; see the notes after them.", "structure": {"cell": {"a": 6.915, "b": 11.945, "c": 6.324, "beta": 111.17}, "sites": [["Y", "2a", 0, 0, 0], ["Bi", "2a", 0, 0.3324, 0], ["Cl", "4c", 0.2269, 0.1621, 0.2563], ["Cl", "4c", 0.2368, 0.9932, 0.7523], ["Cl", "4c", 0.2479, 0.3441, 0.7502]], "relaxed_in": "r²SCAN+rVV10", "starting_structure": "a calculated one from the Open Quantum Materials Database"}, "values": {"electron_mass_mₑ": 6.4, "electron_masses_by_direction_mₑ": {"along b": 4.8, "at 6° from a": 5.5, "at 6° from the normal to the ab plane": 12}, "electron_mass_within_layers_mₑ": 5.1, "electron_density_of_states_mass_mₑ": 7.0, "effective_density_of_conduction_states_at_300_K_per_cm3": 4.7e+20, "conduction_bottom_at": "near k = (0.05, 0, 0.26)", "distance_to_the_next_conduction_band_eV": 0.15, "hole_mass_mₑ": 3.4, "hole_masses_by_direction_mₑ": {"at 19° from the normal to the bc plane": 2.1, "at 19° from c": 4.4, "along b": 5.7}, "hole_mass_within_layers_mₑ": 3.7, "hole_density_of_states_mass_mₑ": 6.3, "effective_density_of_valence_states_at_300_K_per_cm3": 4e+20, "valence_top_at": "near k = (0.23, 0.06, 0.27)", "distance_to_the_next_valence_band_eV": 0.43}, "ground_state": {"method": "r²SCAN+rVV10", "program": "dft", "energy_above_hull_meV_per_atom": 26, "magnetic_order": "none"}, "notes_on_the_results": {"notes": ["The remaining notes are on the crystal's structure and ground state.", "Another structure of this formula, one from our own calculations in space group Amm2, lies 23 meV per atom below the crystal."], "on_the_method": {"known_error": "We have no test on bands as narrow as its electrons' and holes', whose masses depend strongly on the functional, and whose real carriers often hop as small polarons."}}, "run_times": {"this_property": ["r²SCAN+rVV10 single point with band energies, 4 runs (8 atoms, 36 k-points): from 5 s (bands at 76 k-points) to 18 s (bands at 320 k-points) on 16 vCPUs, summing to 52 s.", "r²SCAN+rVV10 single point with band energies, 2 runs (8 atoms, 36 k-points): 11 s (bands at 16 k-points) and 15 s (bands at 2 k-points) on 4 vCPUs (Intel Xeon).", "BoltzTraP2, band interpolation and Boltzmann transport (8 atoms, 5 bands, 339 irreducible k-points): 7 s on 4 vCPUs (AMD EPYC).", "Together these used 16 vCPU-minutes."]}}